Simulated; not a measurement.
{"formula": "C9H25NOPbSi2", "space_group": "P-1", "property": "relaxed structure and formation energy", "method": {"name": "r²SCAN+rVV10", "program": "dft", "known_error": "On molecular and organic crystals with hydrogen in our tests, none with a Hubbard U, it put 14 formation energies 0.1 eV per atom below their measured enthalpies, and made volumes 5% too small, on average. Its competing phases and elements may have used any of our builds. Put on one zero, their energies agreed within 0.13 meV per atom in nine of ten, but about one magnetic run in fifty ended in another state."}, "notes": ["The values with spin–orbit coupling rest on a further run, with no atom moved. All the others leave it out.", "The hull is built from a list of measured and predicted phases of these elements, in the same method. Most of those were relaxed by a learned potential and then loosely by DFT, which in a few left the potential's cell as it was.", "Without spin–orbit coupling, which lowers free atoms of Tl, Pb, Bi and Po, the cohesive energy is too high.", "The formation energy leaves out zero-point energy, which matters with so much hydrogen.", "The cohesive energy is relative to free atoms, and not to free molecules.", "An organic compound can lie far above the hull and still keep, since its bonds change only over high barriers.", "The groups are judged by their atoms' distances, and leave out bonds to metals.", "A label such as H1 counts that element's sites, in the structure's order.", "Our list of phases has no other structure of this formula, so none was compared.", "In a crystal of molecules, the gap in r²SCAN+rVV10 was typically 35 to 45% narrower than by G₀W₀ in our tests.", "With spin–orbit coupling a gap in r²SCAN+rVV10 is usually too narrow, so it needn't be nearer the real one than the gap without."], "structure": {"cell": {"a": 7.182, "b": 10.369, "c": 11.415, "alpha": 86.29, "beta": 70.69, "gamma": 70.79}, "sites": [["N", "2i", 0.1579, 0.285, 0.2795], ["H", "2i", 0.028, 0.933, 0.7854], ["H", "2i", 0.0421, 0.1865, 0.717], ["H", "2i", 0.0532, 0.3275, 0.7907], ["H", "2i", 0.0694, 0.0621, 0.0506], ["H", "2i", 0.1295, 0.5141, 0.8685], ["H", "2i", 0.1311, 0.6394, 0.9636], ["H", "2i", 0.1706, 0.0015, 0.3983], ["H", "2i", 0.1508, 0.7416, 0.1395], ["H", "2i", 0.1294, 0.109, 0.5242], ["H", "2i", 0.2417, -0.0037, 0.136], ["H", "2i", 0.2669, 0.6297, 0.8036], ["H", "2i", 0.277, 0.5255, 0.2414], ["H", "2i", 0.2437, 0.7724, 0.3895], ["H", "2i", 0.2997, 0.2573, 0.9182], ["H", "2i", 0.3149, 1.0103, 0.7648], ["H", "2i", 0.3686, 0.9742, 0.466], ["H", "2i", 0.3542, 0.3715, 0.0006], ["H", "2i", 0.3904, 0.2737, 0.5083], ["H", "2i", 0.3659, 0.794, 0.6089], ["H", "2i", 0.3357, 0.8729, 0.8641], ["H", "2i", 0.4254, 0.7158, 0.2394], ["H", "2i", 0.4392, 0.6093, 0.3652], ["H", "2i", 0.4884, 0.194, -0.0067], ["H", "2i", 0.4579, 0.3652, 0.3728], ["H", "2i", 0.4672, -0.0097, 0.862], ["Pb", "2i", 0.1251, 0.5581, 0.5942], ["Si", "2i", 0.1234, 0.2528, 0.1433], ["Si", "2i", 0.3518, 0.1725, 0.328], ["C", "2i", 0.0524, 0.7178, 0.2282], ["C", "2i", 0.1005, 0.0785, 0.1351], ["C", "2i", 0.1242, 0.6205, 0.8722], ["C", "2i", 0.1841, 0.6212, 0.2984], ["C", "2i", 0.2466, 0.0527, 0.4395], ["C", "2i", 0.3316, 0.6831, 0.3248], ["C", "2i", 0.3374, 0.2704, 0.0011], ["C", "2i", 0.4229, 0.9344, 0.8037], ["C", "2i", 0.4689, 0.2632, 0.4077], ["O", "2i", 0.0497, 0.5902, 0.412]], "relaxed_in": "r²SCAN+rVV10", "before_relaxation": {"source": "a measured one from the Crystallography Open Database", "space_group": "P-1", "cell": {"a": 7.186, "b": 10.528, "c": 11.646, "alpha": 88.58, "beta": 72.49, "gamma": 71.92}, "sites": [["N", "2i", 0.151, 0.2756, 0.286], ["H", "2i", 0.0121, 0.9235, 0.8156], ["H", "2i", 0.019, 0.2109, 0.7194], ["H", "2i", 0.0518, 0.3356, 0.7771], ["H", "2i", 0.0865, 0.0817, 0.0423], ["H", "2i", 0.1101, 0.531, 0.859], ["H", "2i", 0.1244, 0.6383, 0.9482], ["H", "2i", 0.135, 0.0313, 0.4195], ["H", "2i", 0.1391, 0.7143, 0.1547], ["H", "2i", 0.1578, 0.1123, 0.5262], ["H", "2i", 0.232, 0.0186, 0.1235], ["H", "2i", 0.2331, 0.6336, 0.8058], ["H", "2i", 0.2584, 0.5205, 0.2509], ["H", "2i", 0.2615, 0.7518, 0.3744], ["H", "2i", 0.3163, 0.2752, 0.9445], ["H", "2i", 0.3358, 0.9966, 0.7551], ["H", "2i", 0.3425, 0.9833, 0.4558], ["H", "2i", 0.3524, 0.3712, 0.0343], ["H", "2i", 0.3909, 0.2827, 0.4941], ["H", "2i", 0.3912, 0.798, 0.5998], ["H", "2i", 0.3945, 0.8933, 0.8514], ["H", "2i", 0.4206, 0.6873, 0.2454], ["H", "2i", 0.424, 0.6052, 0.3627], ["H", "2i", 0.4729, 0.2137, 0.0196], ["H", "2i", 0.4732, 0.3417, 0.3677], ["H", "2i", 0.4992, 0.0087, 0.8186], ["Pb", "2i", 0.1208, 0.5667, 0.5918], ["Si", "2i", 0.1271, 0.2551, 0.148], ["Si", "2i", 0.3392, 0.1688, 0.3378], ["C", "2i", 0.051, 0.702, 0.234], ["C", "2i", 0.106, 0.0884, 0.121], ["C", "2i", 0.114, 0.622, 0.8682], ["C", "2i", 0.182, 0.6073, 0.301], ["C", "2i", 0.231, 0.061, 0.448], ["C", "2i", 0.336, 0.6683, 0.3228], ["C", "2i", 0.343, 0.282, 0.0215], ["C", "2i", 0.447, 0.946, 0.787], ["C", "2i", 0.468, 0.2596, 0.4084], ["O", "2i", 0.0497, 0.5833, 0.4125]]}}, "values": {"formation_energy_eV_per_atom": -0.276, "energy_above_hull_meV_per_atom": 122, "cohesive_energy_eV_per_atom": 4.08, "band_gap_eV": 3.61, "gap_is_direct": false, "least_direct_gap_eV": 3.63, "density_g_per_cm3": 1.87, "volume_Å3_per_atom": 9.7, "magnetic_order": "none", "formation_energy_with_spin_orbit_eV_per_atom": -0.271, "band_gap_with_spin_orbit_eV": 3.43, "least_direct_gap_with_spin_orbit_eV": 3.44, "covalent_groups_of_non_metals_per_formula_unit": {"C6H18NSi2": 1, "C3H7O": 1}, "dimensions_of_bonding": 0, "is_polar": false, "nearest_neighbours_Å": {"H–C": 1.09, "C–O": 1.43, "N–Si": 1.72, "N–Pb": 2.25}, "neighbours": {"N": "2 Si at 1.72 Å (121° apart) and 1 Pb at 2.25 Å", "H1, H2, H3, H4, H5, H6, H7, H8, H9, H10, H11, H12, H13, H14, H15, H16, H17, H18, H19, H20, H21, H22, H23, H24 and H25": "1 C at 1.09 to 1.10 Å", "Pb": "1 N at 2.25 Å and 2 O at 2.30 Å [distorted PbNO₂ trigonal pyramid]", "Si1 and Si2": "1 N at 1.72 Å and 3 C at 1.87 to 1.89 Å [SiNC₃ tetrahedron, angles 105 to 113°]", "C1 and C6": "3 H at 1.09 Å and 1 C at 1.52 Å", "C2, C3, C5, C7, C8 and C9": "3 H at 1.09 Å and 1 Si at 1.87 to 1.89 Å", "C4": "1 H at 1.10 Å, 1 O at 1.43 Å and 2 C at 1.52 Å", "O": "1 C at 1.43 Å and 2 Pb at 2.30 Å"}, "shortest_distances_of_other_pairs_Å": {"Si–Si": 3.0, "Pb–Si": 3.31, "Pb–Pb": 3.69}, "lowest_mixture_of_other_formulas": [{"formula": "CH4", "space_group": "I-43m", "share_of_atoms": 0.801, "formation_energy_eV_per_atom": -0.258, "structure_is_from": "the Materials Project"}, {"formula": "Si2ON2", "space_group": "Cmc2_1", "share_of_atoms": 0.064, "formation_energy_eV_per_atom": -1.873, "structure_is_from": "the Materials Project"}, {"formula": "C", "share_of_atoms": 0.051}, {"formula": "SiC", "space_group": "P6_3mc", "share_of_atoms": 0.038, "formation_energy_eV_per_atom": -0.324, "structure_is_from": "the Materials Project"}, {"formula": "Pb", "share_of_atoms": 0.026}, {"formula": "SiO2", "space_group": "P3_221", "share_of_atoms": 0.019, "formation_energy_eV_per_atom": -3.055, "structure_is_from": "the Materials Project"}], "energy_above_that_mixture_meV_per_atom": 122}, "measured": ["Measured at 150 K: a = 7.186 Å, b = 10.528 Å, c = 11.646 Å, α = 88.58°, β = 72.49° and γ = 71.92° (Wang et al., Organometallics, 2015; COD 4087389). The relaxed volume is 5.0% smaller. In the measured cell, the relaxed fractional coordinates put every atom but H within 0.29 Å of its measured place, and every H within 0.55 Å. A measured place of H is often rough, above all where it was found with X-rays, which hardly see H and put it too near the atom that it is bonded to."], "notes_on_the_results": {"notes": ["DFT reaches this structure both by itself and after a learned potential has taken the relaxation's first steps. No distortion of lower symmetry was looked for, except any that an order of spins or orbitals brings, so the crystal may be unstable against one.", "Its volume ends 5% smaller than in the measured structure from which it began. The calculation leaves out thermal and zero-point expansion.", "Through its 1 N and 2 O, Pb shares an edge with 1 Pb. That count leaves out Si and C.", "The strongest bonds, judged by their lengths, form separate Pb₂Si₄C₁₈O₂N₂H₅₀ groups, and the shortest contact between those is H–H at 2.26 Å. Between atoms other than H it is C–C at 3.64 Å.", "The formation energy is relative to N₂ molecules, H₂ molecules, fcc Pb, diamond Si, graphite and O₂ molecules.", "No moments survive from a start with parallel spins.", "The band gap is indirect, from a point near k = (0.38, 0.27, 0.56) to a point near k = (0.3, −0.04, 0.29). At their nearest, the two edges' k-points lie 0.23 Å⁻¹ apart. The least direct gap lies at a point near k = (0.3, −0.04, 0.29). Here k is in the reciprocal axes of the conventional cell."]}, "run_times": {"relaxation_and_ground_state": ["The learned potential PET-MAD, first guess at the structure, which DFT may not use (78 atoms): 43 s on 4 vCPUs (AMD EPYC).", "r²SCAN+rVV10 single point, 3 runs (78 atoms): from 7 s (12 k-points) to 23 s (16 k-points, spin-polarised) on 16 vCPUs (AMD EPYC), summing to 50 s.", "r²SCAN+rVV10 relaxation, 3 runs (78 atoms): from 29 s (12 k-points, 11 steps) to 42 s (16 k-points, 11 steps) on 16 vCPUs (AMD EPYC), summing to 1.8 min.", "r²SCAN+rVV10 single point with band energies, 2 runs (78 atoms, 16 k-points): 24 s (bands at 62 k-points) and 44 s (bands at 96 k-points) on 16 vCPUs (AMD EPYC).", "r²SCAN+rVV10+SOC single point with band energies, 2 runs (78 atoms, 12 k-points): 27 s (bands at 12 k-points) and 35 s (with a search for the band edges over many further k-points) on 16 vCPUs (AMD EPYC).", "Together these used 79 vCPU-minutes."]}}